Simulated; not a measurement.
{"formula": "Ca4PuS5", "space_group": "I4/mmm", "property": "relaxed structure and formation energy", "method": {"name": "r²SCAN", "program": "dft", "known_error": "On compounds of Pa to Cm in our tests, with or without rVV10, it missed over 50 measured formation enthalpies by 0.07 to 0.08 eV per atom and 147 volumes by 2.2% on average."}, "notes": ["A learned potential took the relaxation's first steps, and DFT finished it. No distortion of lower symmetry was looked for, except any that an order of spins or orbitals brings, so the crystal may be unstable against one.", "The values with spin–orbit coupling rest on a further run, with no atom moved and the spins started along c. All the others leave it out. With Pa to Cm we haven't tested the coupling's effect on the formation energy against measurement, and it can differ much between functionals and between programs.", "The hull is built from a list of measured and predicted phases of these elements, in the same method. Most of those were relaxed by a learned potential and then loosely by DFT, which in a few left the potential's cell as it was.", "In our tests the cohesive energies of Th to Cm missed by up to 1 eV per atom.", "The density takes Pu's mass number as 244.", "The states at the Fermi level are averaged over about 0.1 eV.", "A label such as Ca1 counts that element's sites, in the structure's order.", "Our list of phases has no other structure of this formula, so none was compared.", "A partly filled 5f shell has several states in r²SCAN, and a calculation can end in one that is up to 0.1 eV per atom above the lowest, with another gap and another ranking of the magnetic orders. In our tests, r²SCAN's volumes for metals with moments on plutonium ran from 6% too small to 10% too large.", "The moments on plutonium are the spins alone, without the orbital moment, which opposes the spin and is usually as large or larger. The real moments on plutonium, and their order, may be quite different, and in many such metals they vanish. With five 5f electrons plutonium's real moment is about 1 μB at most, and with six it is zero, so a larger spin here doesn't mean a larger real moment.", "Plutonium has no stable isotope, so this crystal is radioactive.", "r²SCAN can give a metal moments that are too large, or that the real one lacks, and can choose the wrong order."], "caution": "Some of these results are doubtful; see the notes after them.", "structure": {"cell": {"a": 4.021, "c": 28.596}, "sites": [["Ca", "4e", 0, 0, 0.2004], ["Ca", "4e", 0, 0, 0.3992], ["Pu", "2a", 0, 0, 0], ["S", "2b", 0, 0, 0.5], ["S", "4e", 0, 0, 0.1008], ["S", "4e", 0, 0, 0.2999]], "relaxed_in": "r²SCAN", "before_relaxation": {"source": "a calculated one from the Alexandria database", "space_group": "I4/mmm", "cell": {"a": 4.018, "c": 28.643}, "sites": [["Ca", "4e", 0, 0, 0.2001], ["Ca", "4e", 0, 0, 0.3994], ["Pu", "2a", 0, 0, 0], ["S", "2b", 0, 0, 0.5], ["S", "4e", 0, 0, 0.1], ["S", "4e", 0, 0, 0.3]]}}, "values": {"formation_energy_eV_per_atom": -2.383, "energy_above_hull_meV_per_atom": 22, "cohesive_energy_eV_per_atom": 5.02, "band_gap_eV": 0.0, "states_at_fermi_level_per_eV_per_atom": 0.17, "unenhanced_sommerfeld_coefficient_mJ_per_K2_per_mol_of_atoms": 0.39, "density_g_per_cm3": 4.06, "volume_Å3_per_atom": 23.12, "magnetic_order": "antiferromagnetic", "kind_of_order_is_decided_in_this_method": false, "net_moment_μB_per_formula_unit": 0.0, "formation_energy_with_spin_orbit_eV_per_atom": -2.361, "band_gap_with_spin_orbit_eV": 0.0, "states_at_fermi_level_with_spin_orbit_per_eV_per_atom": null, "dimensions_of_bonding": 3, "is_polar": false, "nearest_neighbours_Å": {"Ca–S": 2.84, "Pu–S": 2.84}, "neighbours": {"Ca1": "6 S (4 at 2.84 and 2 at 2.85 Å) [CaS₆ octahedron]", "Ca2": "6 S (5 at 2.84 and 1 at 2.88 Å) [CaS₆ octahedron]", "Pu": "6 S (4 at 2.84 and 2 at 2.88 Å) [PuS₆ octahedron]", "S1": "4 Pu at 2.84 Å and 2 Ca at 2.88 Å", "S2": "5 Ca (4 at 2.84 and 1 at 2.85 Å) and 1 Pu at 2.88 Å", "S3": "6 Ca (5 at 2.84 and 1 at 2.85 Å)"}, "lowest_mixture_of_other_formulas": [{"formula": "CaS", "space_group": "Fm-3m", "share_of_atoms": 0.8, "formation_energy_eV_per_atom": -2.461, "structure_is_from": "the Materials Project"}, {"formula": "PuS", "space_group": "R-3m", "share_of_atoms": 0.2, "formation_energy_eV_per_atom": -2.183, "structure_is_from": "the Materials Project"}], "energy_above_that_mixture_meV_per_atom": 22}, "notes_on_the_results": {"notes": ["Through its 6 S, Ca1 shares edges with 12 Ca, and corners with 5 Ca (Ca–S–Ca 180°) and 1 Pu. Through its 6 S, Ca2 shares edges with 8 Ca and 4 Pu, and corners with 6 Ca (Ca–S–Ca 180°). Through its 6 S, Pu shares edges with 8 Ca and 4 Pu, and corners with 2 Ca and 4 Pu (Pu–S–Pu 180°).", "The formation energy is relative to fcc Ca, distorted δ-Pu (not its usual form, antiferromagnetic in r²SCAN, unlike the real metal) and orthorhombic S₈.", "The magnetic order is undecided, since the lowest states are too close to rank with confidence.", "It has no gap, as the valence and conduction bands overlap, by at least 0.31 eV. DFT can miss strong correlation in the 5f bands of plutonium, so the real states at the Fermi level may be quite different.", "With spin–orbit coupling it has no gap, as the valence and conduction bands overlap by at least 0.03 eV. Without it there is none, as they overlap by at least 0.31 eV. The two overlaps come from different k-points, so a change in them needn't all be the coupling's.", "No value is given for the states at the Fermi level with spin–orbit coupling, since the states vary too steeply with energy there for an average to describe them."]}, "run_times": {"relaxation_and_ground_state": ["The learned potential PET-OMat, first guess at the structure, which DFT may not use (10 atoms): 9 s on 4 vCPUs (AMD EPYC).", "r²SCAN single point, 2 runs (10 atoms, spin-polarised): 29 s (49 k-points) and 48 s (200 k-points, light settings) on 4 vCPUs (Intel Xeon).", "r²SCAN single point, 9 runs (spin-polarised): from 21 s (10 atoms, 392 k-points, light settings) to 4.7 min (40 atoms, 144 k-points, light settings) on 16 vCPUs (Intel Xeon), summing to 10 min.", "r²SCAN relaxation (10 atoms, 200 k-points, spin-polarised, 6 steps): 47 s on 16 vCPUs (Intel Xeon).", "r²SCAN single point with band energies, 3 runs (20 atoms, 200 k-points, spin-polarised): from 33 s (bands at 18 k-points) to 66 s (bands at 70 k-points) on 16 vCPUs (Intel Xeon), summing to 2.4 min.", "r²SCAN single point with density of states (20 atoms, 49 k-points, 392-point k-mesh for the density of states, spin-polarised): 24 s on 16 vCPUs (Intel Xeon).", "r²SCAN+SOC single point with density of states (20 atoms, 49 k-points, 392-point k-mesh for the density of states): 7.2 min on 16 vCPUs (Intel Xeon).", "r²SCAN+SOC single point with band energies (20 atoms, 49 k-points, bands at 14 k-points): 3.2 min on 16 vCPUs (Intel Xeon).", "Together these used 6.6 vCPU-hours."]}}